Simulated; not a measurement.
{"formula": "Mg2InAl", "space_group": "Pmmm", "property": "optical response and colour of a metal", "method": {"name": "r²SCAN", "program": "dft", "known_error": "In our tests on 21 metals, its reflectance near 633 nm missed the measured one by 4 percentage points in the median, but by 19 to 28 in copper, TiN and AuAl₂, and in an earlier test by 38 in VN."}, "notes": ["The spectrum is that of independent particles, without local fields or spin–orbit coupling. The free electrons' damping isn't calculated, but taken as 0.1 eV. The transitions between bands are smeared by 0.1 eV, and their lifetimes, which would smooth peaks and dips, are left out.", "A reflectance is a flat surface's at normal incidence, and the colour is that of its mirror reflection in daylight. They and ε are means over polarisations. The film is free-standing and has that mean ε, and the sunlight is AM1.5G. The sphere is far smaller than the wavelength, and a value for a range is a mean over photon energy.", "The lowest plasmon is taken as the first energy at which ε₁ rises through zero with an ε₂ under 2, or under 5 if that zero is sharp. The strongest peak of energy loss can lie far higher. Over 8 eV ε₁ often grazes zero, so the plasmon can be many eV wide, and another zero could have counted. Its energy hasn't been tested against measurement."], "values": {"unscreened_plasma_energy_of_free_electrons_eV": 8.92, "least_unscreened_plasma_energy_over_polarisations_eV": 8.72, "polarisation_of_plasmon_and_onset": "none, as they are those of the mean ε", "lowest_plasmon_eV": 12.32, "interband_onset_eV": null, "reflectance_percent": {"450 nm": 86, "550 nm": 82, "633 nm": 81, "650 nm": 81}, "permittivity_at_633_nm": {"ε1": -31, "ε2": 33}, "interband_ε2": {"0.5 eV": 51, "0.75 eV": 18, "1 eV": 13, "1.25 eV": 25, "1.5 eV": 39, "2 eV": 30, "3 eV": 7.5, "5 eV": 1.2}, "plasmonic_quality_−ε1/ε2_at_633_nm": 0.94, "colour_CIELAB": {"L*": 93, "a*": 0, "b*": -2, "C*": 2}, "sunlight_absorbed_by_an_opaque_piece_percent": 18, "daylight_through_a_10_nm_film_percent": 11, "width_of_hyperbolic_range_eV": 0.0, "absorption_of_a_small_sphere_in_water_um2_per_um3": {"400 to 700 nm": 5.2, "700 to 1350 nm": 2.8}, "mean_interband_ε2_from_800_to_2500_nm": 24}, "structure": {"cell": {"a": 3.105, "b": 4.307, "c": 6.202}, "sites": [["Mg", "2q", 0, 0, 0.2607], ["In", "1f", 0.5, 0.5, 0], ["Al", "1h", 0.5, 0.5, 0.5]], "relaxed_in": "r²SCAN", "starting_structure": "a calculated one from the Alexandria database"}, "ground_state": {"method": "r²SCAN", "program": "dft", "energy_above_hull_meV_per_atom": 49, "magnetic_order": "none"}, "notes_on_the_results": {"notes": ["The free electrons' plasma energy is 8.92 eV (9.1 along a, 8.7 along b and 9.0 along c). With the transitions between bands, the lowest plasmon lies at 12.32 eV, where the mean ε₁ rises through zero and ε₂, with the free electrons' part, is 0.07.", "Up to 8 eV, the mean ε₂ of the transitions between bands has a local peak of 41 at 1.6 eV. It is already over 1 at 0.3 eV, the lowest energy that is looked at, so no onset is given. A clear window, in which it stays under 1 just above the plasmon, is looked for only where the plasmon lies under 5 eV.", "At 633 nm, by axis, ε is −38 + 24i along a, −15 + 50i along b and −40 + 24i along c. Depending on the polarisation, it reflects 85% along a, 72% along b and 86% along c, a contrast of 13 points by the unrounded values.", "Between 0.5 and 5 eV, a small sphere of it in water absorbs with its most prominent peak at 1.46 eV, where its cross-section for each volume is 5.8 μm² per μm³ and ε is −5.0 + 12i for the polarisation that absorbs most. By 5 eV that cross-section has risen further, to 77. The sphere's plasmon needs ε₁ near −3.5 and a small ε₂.", "From 1.52 eV to 1.83 eV, ε₁ is negative for one polarisation and positive for another. But to count as hyperbolic it has to be larger in size than ε₂ in both, and no such range is 0.05 eV wide. Within that stretch it comes nearest at 1.64 eV, where ε is −44 + 47i along a, 13 + 25i along b and −36 + 57i along c."]}, "run_times": {"this_property": ["r²SCAN single point with independent-particle optics (4 atoms, 700 k-points, 350-point k-mesh for the optics, 45 bands, k·p interpolation between the k-points): 66 s on 4 vCPUs (Intel Xeon)."]}}